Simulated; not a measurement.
{"formula": "La2Mo2O9", "space_group": "P1", "property": "surface energy and band edges", "of": {"face": "(0 1 2)", "terminations": ["O, with O at 0.11 Å and 2 O at 0.35 Å beneath it as cut", "O, with 3 O at 0.23 Å beneath it as cut"]}, "method": {"name": "r²SCAN on a slab", "program": "dft"}, "notes": ["The cut breaks 11.1 La–O (2.33 to 3.00 Å) and 1.7 Mo–O (1.80 to 2.19 Å) bonds per nm², for the two new faces together.", "The slab's two sides differ, so its energy and stress are their means, and any pair of numbers is in the order of the terminations.", "The slab is bare and stoichiometric. A learned potential (PET-OMat) chose its cut.", "The remaining notes are on the crystal's structure and ground state.", "In a wide-gap oxide of Ti, V, Nb, Ta, Mo or W, the gap in r²SCAN is typically 0 to 15% below the measured edge of absorption, by our tests."], "caution": "Some of these results are doubtful; see the notes after them.", "structure": {"cell": {"a": 7.049, "b": 7.21, "c": 7.323, "alpha": 93.56, "beta": 90.48, "gamma": 88.6}, "sites": [["La", "1a", 0, 0, 0], ["La", "1a", 0.2243, 0.4189, 0.3032], ["La", "1a", 0.5139, 0.2349, 0.8321], ["La", "1a", 0.744, 0.7601, 0.5812], ["Mo", "1a", 0.0463, 0.4173, 0.7728], ["Mo", "1a", 0.1914, 0.9126, 0.4744], ["Mo", "1a", 0.5294, 0.7876, 0.0215], ["Mo", "1a", 0.7017, 0.2966, 0.3609], ["O", "1a", 0.0478, 0.0057, 0.6553], ["O", "1a", 0.1965, 0.3296, 0.9676], ["O", "1a", 0.212, 0.0704, 0.3015], ["O", "1a", 0.2578, 0.3506, 0.6272], ["O", "1a", 0.3657, 0.681, 0.1657], ["O", "1a", 0.3533, 0.9614, 0.9479], ["O", "1a", 0.4094, 0.8444, 0.5642], ["O", "1a", 0.5364, 0.256, 0.1753], ["O", "1a", 0.5798, 0.5974, 0.8576], ["O", "1a", 0.5673, 0.4993, 0.4459], ["O", "1a", 0.6667, 0.1195, 0.5116], ["O", "1a", 0.7178, 0.8383, 0.1839], ["O", "1a", 0.7033, 0.9432, 0.8522], ["O", "1a", 0.8563, 0.2843, 0.8597], ["O", "1a", 0.9132, 0.2711, 0.2247], ["O", "1a", 0.9069, 0.4335, 0.5476], ["O", "1a", 1.02, 0.6583, 0.8346], ["O", "1a", 1.0519, 0.7246, 0.3853]], "relaxed_in": "r²SCAN", "starting_structure": "a calculated one from the Materials Project", "slab": {"atoms": 156, "thickness_A": 19.1, "surface_cell": {"a": 7.05, "b": 16.57, "gamma": 88.6}}}, "values": {"mean_surface_energy_J_per_m2": null, "ionisation_energy_eV": null, "electron_affinity_eV": null}, "ground_state": {"method": "r²SCAN", "program": "dft", "energy_above_hull_meV_per_atom": 18, "magnetic_order": "none"}, "notes_on_the_results": {"notes": ["As cut, the slab has an electric field inside, from a polar cut or from charge that passes between its sides, and it wasn't relaxed. Another termination of this face needn't have one. Such a field tilts a slab's levels, and makes its energy depend on its thickness. So its figures are unreliable, and none is given as a value.", "The remaining notes are on the crystal's structure and ground state.", "The crystal's relaxation moved far from the starting structure.", "Another structure of this formula, one built by analogy in space group P-1, lies 18 meV per atom below the crystal."], "on_the_method": {"known_error": "None applies, since it gives no value."}}, "run_times": {"this_property": ["The learned potential PET-OMat, first guess at the structure, which DFT may not use (26 atoms): 12 s on 4 vCPUs (AMD EPYC).", "The learned potential PET-OMat, screening and relaxations of candidate slabs, 6 runs (at most 128 atoms): from 3.0 min (1 face) to 12 min (14 faces) on 16 vCPUs, summing to 36 min.", "r²SCAN single point, 19 runs: from 8 s (26 atoms, 45 k-points) to 15 min (156 atoms, 32 k-points, cell with vacuum) on 16 vCPUs, summing to 56 min.", "r²SCAN single point (26 atoms, 30 k-points): 29 s on 4 vCPUs (AMD EPYC).", "r²SCAN single point with band energies, 2 runs (26 atoms, bands at 1 k-point): 18 s (16 k-points) and 29 s (3×3×3 k-mesh) on 4 vCPUs (AMD EPYC).", "HSE06 single point with band energies (26 atoms, 16 k-points, bands at 1 k-point): 63 s on 16 vCPUs (AMD EPYC).", "Together these used 25 vCPU-hours.", "These runs were for 8 cuts of its faces together."]}}